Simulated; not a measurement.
{"formula": "Sr3Ac2UN6", "space_group": "C2/m", "property": "Bader charges", "method": {"name": "r²SCAN, with Bader's analysis of the density", "program": "our DFT code", "known_error": "In our tests on over 100 crystals, our DFT code's and VASP's mean charges of an element differed by 0.01 e in the median, and by about 0.3 e at most, in perchlorates, where our DFT code's match a calculation with all the electrons."}, "notes": ["A Bader charge is not an oxidation state: in a salt it's usually smaller, and in an alloy it also counts how the atoms share the space.", "Our own script averages the atoms' charges, and gives any maximum of the density on a bond between two like atoms of a non-metal or metalloid to those atoms.", "The values leave out spin–orbit coupling.", "The remaining notes are on the crystal's structure and ground state.", "In our tests against measurement, r²SCAN bound U₂N₃ too strongly, by 0.12 to 0.15 eV per atom, though it had UN's formation energy right.", "The gap in r²SCAN is typically 20 to 30% too narrow, by our tests.", "With spin–orbit coupling a gap in r²SCAN is usually too narrow, so it needn't be nearer the real one than the gap without."], "values": {"mean_charges_e": {"Sr": 1.43, "Ac": 1.95, "U": 2.45, "N": -1.77}, "mean_basin_volumes_Å3": {"Sr": 18.5, "Ac": 23.0, "U": 15.7, "N": 17.8}}, "structure": {"cell": {"a": 6.514, "b": 11.351, "c": 6.429, "beta": 109.68}, "sites": [["Sr", "2a", 0, 0, 0], ["Sr", "4g", 0, 0.3437, 0], ["Ac", "4h", 0, 0.1674, 0.5], ["U", "2d", 0, 0.5, 0.5], ["N", "4i", 0.2802, 0, 0.7098], ["N", "8j", 0.2118, 0.3586, 0.7114]], "relaxed_in": "r²SCAN", "starting_structure": "a calculated one from the Alexandria database"}, "ground_state": {"method": "r²SCAN", "program": "our DFT code", "energy_above_hull_meV_per_atom": 0, "magnetic_order": "none"}, "run_times": {"this_property": ["Our DFT code, r²SCAN single point with Bader charges (12 atoms, 192 k-points): 37 s on 4 vCPUs (Intel Xeon)."]}}